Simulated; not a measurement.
{"formula": "CaF2", "space_group": "Fm-3m", "property": "a dopant's or impurity's charge states, levels and formation energy", "of": {"defect": "Ir on Ca's site"}, "series": ["Guests on Ca's site in CaF2 (Fm-3m)", "Ir on Ca's site in different crystals"], "results": {"r²SCAN": {"method": {"name": "r²SCAN supercell at one k-point, searched from several starting structures in PBEsol, corrected for its size, and set against HSE06's band edges", "program": "VASP 6.6.1 for the supercells and the alignment of the band edges, and our DFT code for the host's permittivities, gap in HSE06 and competing phases, with our own scripts for the search, the relaxations and the size correction", "known_error": "As it's run here, against 33 measured levels of 4d and 5d metals on a site (21 in Si or Ge), this method was 0.18 eV off on average, or 14% of the gap (35% at worst), and mostly too high, where guessing mid-gap is 26% off. Any that it didn't find in the gap (5) count as at its edge. That passed our mark. The tests of the method as it's run here weren't blind: the calculation, and our rules for which values count, were refined after results on those cases had been seen, though nothing was fitted to them. Formation energies were checked only for 8 interstitial 3d metals in Si, and were 0.43 eV (16%) from measured ones on average, and mostly too low.", "formation_energies": "They are VASP's, and aren't shifted to our DFT code's, since no repeat in that code gave one. Only one of the host's elements is set by our DFT code's formation energy of the host. VASP's PAW files here are lighter, and on 247 binary compounds such files' formation energies differed from our DFT code's by 2% on average, but by up to 0.6 eV an ion in oxides."}, "values": {"stable_charges": null, "transition_levels": null, "formation_energy_with_fermi_level_at_valence_band_top_eV": null, "formation_energy_with_fermi_level_in_mid_gap_eV": null}}, "HSE06": {"method": {"name": "HSE06 supercell at one k-point, with the atoms relaxed from where r²SCAN left them after a search in PBEsol, and corrected for its size", "program": "Our DFT code, after the semilocal runs in VASP 6.6.1, with our own scripts for the search, the relaxations and the size correction", "known_error": "As it's run here, against 33 measured levels of 4d and 5d metals on a site (21 in Si or Ge), this method was 0.12 eV off on average, or 10% of the gap (32% at worst), and mostly too high, where guessing mid-gap is 26% off. Any that it didn't find in the gap (6) count as at its edge. That passed our mark. The tests of the method as it's run here weren't blind: the calculation, and our rules for which values count, were refined after results on those cases had been seen, though nothing was fitted to them."}, "values": {"stable_charges": null, "transition_levels": null}}, "DD-RSH-CAM": {"method": {"name": "DD-RSH-CAM supercell at one k-point, with the atoms relaxed from where r²SCAN left them after a search in PBEsol, and corrected for its size", "program": "Our DFT code, after the semilocal runs in VASP 6.6.1, with our own scripts for the search, the relaxations and the size correction", "known_error": "As it's run here, against 31 measured levels of 4d and 5d metals on a site (21 in Si or Ge), this method was 0.17 eV off on average, or 13% of the gap (32% at worst), and mostly too high, where guessing mid-gap is 25% off. Any that it didn't find in the gap (6) count as at its edge. That passed our mark. It gave no value for 2 more. The tests of the method as it's run here weren't blind: the calculation, and our rules for which values count, were refined after results on those cases had been seen, though nothing was fitted to them."}, "values": {"stable_charges": null, "transition_levels": null}}}, "explaining_quantities": {"about": "These are for the first supercell, and the charges that came out stable, except those whose energy is only an estimate. Each functional relaxes from the last one's structure, and stops once it's predicted to gain under 8 meV more (16 in r²SCAN, after its first step), so distances may be a few hundredths of an Å off its own minimum, or still the last one's. One k-point can split bonds that should be equal, by as much as 6% for a soft centre in a narrow gap, and so a splitting of that size doesn't show a real distortion. A guest's move off its site may be false too. Orbitals are Kohn–Sham ones at the supercell's one k-point, which misses the band edges, and count from that functional's own valence-band top with no correction for the cell's charge, so they aren't transition levels. The nearest atoms needn't all be bonded.", "host_band_edges_on_r²SCAN's_structure_with_the_mean_potentials_aligned": {"r²SCAN": {"valence_band_top_eV": 0.0, "conduction_band_bottom_eV": 8.04}, "HSE06": {"valence_band_top_eV": -1.04, "conduction_band_bottom_eV": 8.41}}, "r²SCAN": {"moments_and_shares": "within VASP's atomic spheres", "nearest_atoms_of_the_replaced_atom_Å": {"F": [2.35, 2.35, 2.35, 2.35, 2.35, 2.35, 2.35, 2.35]}, "by_charge": {"+3": {"is_settled": false, "nearest_atoms_Å": {"F": [2.02, 2.02, 2.02, 2.02, 2.02, 2.02, 2.02, 2.02]}, "guest_off_its_site_Å": 0.0, "largest_move_of_a_host_atom_Å": 0.34, "the_cell's_moment_μB": 0, "highest_filled_orbital": {"eV": -0.05, "percent_on_the_guest": 64}, "lowest_empty_orbital": {"eV": 2.94, "percent_on_the_guest": 64}}, "+2": {"is_settled": false, "nearest_atoms_Å": {"F": [2.02, 2.02, 2.02, 2.47, 2.48]}, "guest_off_its_site_Å": 0.0, "largest_move_of_a_host_atom_Å": 0.37, "the_cell's_moment_μB": 1, "moment_on_the_guest_μB": 0.78, "highest_filled_orbital": {"eV": 0.92, "percent_on_the_guest": 60}, "lowest_empty_orbital": {"eV": 2.67, "percent_on_the_guest": 76}}, "+1": {"is_settled": false, "nearest_atoms_Å": {"F": [2.05, 2.05, 2.05, 2.05, 2.06, 2.06, 2.84, 2.84]}, "guest_off_its_site_Å": 0.0, "largest_move_of_a_host_atom_Å": 0.49, "the_cell's_moment_μB": 0, "highest_filled_orbital": {"eV": 2.76, "percent_on_the_guest": 85}, "lowest_empty_orbital": {"eV": 5.27, "percent_on_the_guest": 75}}, "0": {"is_settled": false, "no_atom_moved_in_this_functional": true, "nearest_atoms_Å": {"F": [2.35, 2.35, 2.35, 2.35, 2.36, 2.36, 2.36, 2.36]}, "guest_off_its_site_Å": 0.0, "largest_move_of_a_host_atom_Å": 0.01, "the_cell's_moment_μB": 3, "moment_on_the_guest_μB": 2.58, "highest_filled_orbital": {"eV": 3.29, "percent_on_the_guest": 93}, "lowest_empty_orbital": {"eV": 5.83, "percent_on_the_guest": 88}}, "-1": {"is_settled": false, "nearest_atoms_Å": {"F": [2.05, 2.05, 2.05, 2.05], "Ca": [3.07, 3.08, 3.1, 3.1]}, "guest_off_its_site_Å": 1.31, "largest_move_of_a_host_atom_Å": 0.22, "the_cell's_moment_μB": 0, "highest_filled_orbital": {"eV": 4.21, "percent_on_the_guest": 93}, "lowest_empty_orbital": {"eV": 6.96, "percent_on_the_guest": 79}}, "-3": {"is_settled": false, "nearest_atoms_Å": {"F": [2.07, 2.07, 2.8, 3.3], "Ca": [2.83, 2.84, 3.19, 3.21]}, "guest_off_its_site_Å": 1.31, "the_cell's_moment_μB": 0, "highest_filled_orbital": {"eV": 5.4, "percent_on_the_guest": 94}, "lowest_empty_orbital": {"eV": 8.03, "percent_on_the_guest": 63}}, "-4": {"is_settled": false, "nearest_atoms_Å": {"F": [2.52, 3.02, 3.06, 3.14, 3.22], "Ca": [2.82, 2.84, 2.91]}, "guest_off_its_site_Å": 1.16, "largest_move_of_a_host_atom_Å": 2.18, "the_cell's_moment_μB": 1, "moment_on_the_guest_μB": 0.91, "highest_filled_orbital": {"eV": 5.79, "percent_on_the_guest": 94}, "lowest_empty_orbital": {"eV": 6.88, "percent_on_the_guest": 89}}, "-5": {"is_settled": false, "nearest_atoms_Å": {"Ca": [2.62, 2.97, 3.01, 3.07, 3.23], "F": [2.93, 3.01, 3.15, 3.16]}, "guest_off_its_site_Å": 1.26, "largest_move_of_a_host_atom_Å": 2.07, "the_cell's_moment_μB": 0, "highest_filled_orbital": {"eV": 5.86, "percent_on_the_guest": 93}, "lowest_empty_orbital": {"eV": 7.84, "percent_on_the_guest": 30}}}}, "HSE06": {"moments_and_shares": "Hirshfeld's and Voronoi's, in our DFT code", "nearest_atoms_of_the_replaced_atom_Å": {"F": [2.35, 2.35, 2.35, 2.35, 2.35, 2.35, 2.35, 2.35]}, "by_charge": {"+3": {"is_settled": false, "nearest_atoms_Å": {"F": [1.99, 1.99, 1.99, 2.0, 1.99, 1.99, 2.0, 2.0]}, "guest_off_its_site_Å": 0.0, "largest_move_of_a_host_atom_Å": 0.36, "the_cell's_moment_μB": 0, "highest_filled_orbital": {"eV": 0.17, "percent_on_the_guest": 58}, "lowest_empty_orbital": {"eV": 5.1, "percent_on_the_guest": 56}}, "+2": {"is_settled": false, "nearest_atoms_Å": {"F": [1.98, 1.98, 1.98, 1.99, 1.99, 1.99, 2.52, 2.52]}, "guest_off_its_site_Å": 0.0, "largest_move_of_a_host_atom_Å": 0.41, "the_cell's_moment_μB": 1, "moment_on_the_guest_μB": 0.8, "highest_filled_orbital": {"eV": 1.23, "percent_on_the_guest": 66}, "lowest_empty_orbital": {"eV": 4.48, "percent_on_the_guest": 71}}, "+1": {"is_settled": false, "nearest_atoms_Å": {"F": [2.02, 2.02, 2.02, 2.03, 2.03, 2.04]}, "guest_off_its_site_Å": 0.01, "largest_move_of_a_host_atom_Å": 0.54, "the_cell's_moment_μB": 0, "highest_filled_orbital": {"eV": 3.01, "percent_on_the_guest": 76}, "lowest_empty_orbital": {"eV": 7.56, "percent_on_the_guest": 64}}, "0": {"is_settled": false, "no_atom_moved_in_this_functional": true, "nearest_atoms_Å": {"F": [2.35, 2.35, 2.35, 2.35, 2.36, 2.36, 2.36, 2.36]}, "guest_off_its_site_Å": 0.0, "largest_move_of_a_host_atom_Å": 0.01, "the_cell's_moment_μB": 3, "moment_on_the_guest_μB": 2.54, "highest_filled_orbital": {"eV": 3.44, "percent_on_the_guest": 84}, "lowest_empty_orbital": {"eV": 7.64, "percent_on_the_guest": 78}}, "-1": {"is_settled": false, "nearest_atoms_Å": {"F": [2.03, 2.03, 2.03, 2.03], "Ca": [3.08, 3.09, 3.11, 3.11]}, "guest_off_its_site_Å": 1.31, "largest_move_of_a_host_atom_Å": 0.26, "the_cell's_moment_μB": 0, "highest_filled_orbital": {"eV": 4.79, "percent_on_the_guest": 82}, "lowest_empty_orbital": {"eV": 9.32, "percent_on_the_guest": 65}}, "-3": {"is_settled": false, "nearest_atoms_Å": {"F": [2.06, 2.06, 2.81, 3.31], "Ca": [2.84, 2.84, 3.18, 3.19]}, "guest_off_its_site_Å": 1.31, "largest_move_of_a_host_atom_Å": 1.99, "the_cell's_moment_μB": 0, "highest_filled_orbital": {"eV": 5.85, "percent_on_the_guest": 84}, "lowest_empty_orbital": {"eV": 9.59}}, "-4": {"is_settled": false, "nearest_atoms_Å": {"F": [2.56, 3.06, 3.07, 3.15, 3.25], "Ca": [2.76, 2.8, 2.86]}, "guest_off_its_site_Å": 1.21, "largest_move_of_a_host_atom_Å": 2.16, "the_cell's_moment_μB": 1, "moment_on_the_guest_μB": 0.93, "highest_filled_orbital": {"eV": 6.14, "percent_on_the_guest": 83}, "lowest_empty_orbital": {"eV": 8.58, "percent_on_the_guest": 71}}, "-5": {"is_settled": false, "nearest_atoms_Å": {"Ca": [2.55, 2.93, 2.99, 3.04], "F": [2.97, 3.03, 3.17, 3.19]}, "guest_off_its_site_Å": 1.32, "largest_move_of_a_host_atom_Å": 2.03, "the_cell's_moment_μB": 0, "highest_filled_orbital": {"eV": 6.34, "percent_on_the_guest": 84}, "lowest_empty_orbital": {"eV": 9.16, "percent_on_the_guest": 24}}}}, "DD-RSH-CAM": {"moments_and_shares": "Hirshfeld's and Voronoi's, in our DFT code", "nearest_atoms_of_the_replaced_atom_Å": {"F": [2.35, 2.35, 2.35, 2.35, 2.35, 2.35, 2.35, 2.35]}, "by_charge": {"+3": {"is_settled": false, "nearest_atoms_Å": {"F": [1.96, 1.96, 1.96, 1.96, 1.96, 1.96, 1.96, 1.96]}, "guest_off_its_site_Å": 0.0, "largest_move_of_a_host_atom_Å": 0.4, "the_cell's_moment_μB": 0, "highest_filled_orbital": {"eV": 0.22, "percent_on_the_guest": 58}, "lowest_empty_orbital": {"eV": 9.72, "percent_on_the_guest": 58}}, "+2": {"is_settled": false, "nearest_atoms_Å": {"F": [1.93, 1.93, 1.94, 1.94, 1.94, 1.94, 2.63, 2.64]}, "guest_off_its_site_Å": 0.0, "largest_move_of_a_host_atom_Å": 0.48, "the_cell's_moment_μB": 1, "moment_on_the_guest_μB": 0.87, "highest_filled_orbital": {"eV": 1.49, "percent_on_the_guest": 64}, "lowest_empty_orbital": {"eV": 8.81, "percent_on_the_guest": 76}}, "+1": {"is_settled": false, "nearest_atoms_Å": {"F": [2.0, 2.0, 2.0, 2.0, 2.0, 2.0, 2.92, 2.92]}, "guest_off_its_site_Å": 0.0, "largest_move_of_a_host_atom_Å": 0.57, "the_cell's_moment_μB": 0, "highest_filled_orbital": {"eV": 3.39, "percent_on_the_guest": 76}, "lowest_empty_orbital": {"eV": 12.52, "percent_on_the_guest": 63}}, "0": {"is_settled": false, "no_atom_moved_in_this_functional": true, "nearest_atoms_Å": {"F": [2.35, 2.35, 2.35, 2.35, 2.36, 2.36, 2.36, 2.36]}, "guest_off_its_site_Å": 0.0, "largest_move_of_a_host_atom_Å": 0.01, "the_cell's_moment_μB": 3, "moment_on_the_guest_μB": 2.62, "highest_filled_orbital": {"eV": 3.87, "percent_on_the_guest": 86}, "lowest_empty_orbital": {"eV": 12.51, "percent_on_the_guest": 79}}, "-1": {"is_settled": false, "nearest_atoms_Å": {"F": [2.03, 2.03, 2.03, 2.03], "Ca": [3.1, 3.1, 3.12, 3.12]}, "guest_off_its_site_Å": 1.29, "largest_move_of_a_host_atom_Å": 0.31, "the_cell's_moment_μB": 0, "highest_filled_orbital": {"eV": 6.09, "percent_on_the_guest": 83}, "lowest_empty_orbital": {"eV": 13.93, "percent_on_the_guest": 8}}, "-2": {"is_settled": false, "nearest_atoms_Å": {"F": [2.05, 2.05, 2.58, 2.59], "Ca": [3.06, 3.06, 3.06, 3.07]}, "guest_off_its_site_Å": 1.28, "largest_move_of_a_host_atom_Å": 0.71, "the_cell's_moment_μB": 1, "moment_on_the_guest_μB": 0.91, "highest_filled_orbital": {"eV": 7.13, "percent_on_the_guest": 75}, "lowest_empty_orbital": {"eV": 13.15, "percent_on_the_guest": 55}}, "-3": {"is_settled": false, "nearest_atoms_Å": {"F": [2.05, 2.06, 2.86, 3.4], "Ca": [2.87, 3.17, 3.18]}, "guest_off_its_site_Å": 1.29, "largest_move_of_a_host_atom_Å": 1.94, "the_cell's_moment_μB": 0, "highest_filled_orbital": {"eV": 7.42, "percent_on_the_guest": 69}, "lowest_empty_orbital": {"eV": 13.62, "percent_on_the_guest": 21}}, "-4": {"is_settled": false, "nearest_atoms_Å": {"F": [2.62, 3.1, 3.13, 3.18, 3.3], "Ca": [2.81, 2.85, 2.91]}, "guest_off_its_site_Å": 1.17, "largest_move_of_a_host_atom_Å": 2.13, "the_cell's_moment_μB": 1, "moment_on_the_guest_μB": 1.0, "highest_filled_orbital": {"eV": 7.75, "percent_on_the_guest": 79}, "lowest_empty_orbital": {"eV": 13.27, "percent_on_the_guest": 50}}, "-5": {"is_settled": false, "nearest_atoms_Å": {"Ca": [2.62, 2.97, 3.01, 3.08, 3.22], "F": [3.0, 3.08, 3.22, 3.23]}, "guest_off_its_site_Å": 1.27, "largest_move_of_a_host_atom_Å": 2.0, "the_cell's_moment_μB": 0, "highest_filled_orbital": {"eV": 8.0, "percent_on_the_guest": 80}, "lowest_empty_orbital": {"eV": 13.07, "percent_on_the_guest": 24}}}}}, "structure": {"host": {"relaxed_in": "r²SCAN", "relaxed_by": "our DFT code", "cell": {"a": 5.438}, "sites": [["Ca", "4a", 0, 0, 0], ["F", "8c", 0.25, 0.25, 0.25]], "starting_structure": "a measured one from the Crystallography Open Database"}, "defect_in_r²SCAN": {"supercell_vectors_Å": [[-2.719, 5.438, 8.157], [8.157, 5.438, 2.719], [-8.157, 5.438, -2.719]], "the_16_nearest_atoms_from_the_guest_by_charge_Å": {"+3, not settled": [["F", -1.16, 1.17, -1.17], ["F", 1.16, 1.17, 1.17], ["F", -1.16, -1.17, -1.17], ["F", -1.17, 1.17, 1.16], ["F", -1.17, -1.17, 1.16], ["F", 1.17, 1.17, -1.16], ["F", 1.16, -1.17, 1.17], ["F", 1.17, -1.17, -1.16], ["Ca", -2.8, 0.0, 2.76], ["Ca", -2.76, 0.0, -2.81], ["Ca", 2.76, 0.0, 2.8], ["Ca", -2.77, 2.8, 0.02], ["Ca", 2.81, 0.0, -2.76], ["Ca", 0.02, 2.8, 2.77], ["Ca", -0.02, 2.8, -2.78], ["Ca", 2.78, 2.8, -0.02]], "+2, not settled": [["F", 1.22, -1.05, -1.2], ["F", -1.22, 1.05, 1.21], ["F", -1.08, 1.21, -1.2], ["F", 1.07, -1.21, 1.2], ["F", 1.19, 1.21, 1.08], ["F", -1.19, -1.22, -1.08], ["F", 1.42, 1.45, -1.41], ["F", -1.42, -1.46, 1.41], ["Ca", 0.04, 2.76, -2.73], ["Ca", 2.76, 0.07, -2.73], ["Ca", -0.04, -2.77, 2.73], ["Ca", -2.76, -0.07, 2.74], ["Ca", -2.75, 2.75, 0.02], ["Ca", 2.75, -2.76, -0.01], ["Ca", -2.74, -0.01, -2.77], ["Ca", 2.74, 0.0, 2.78]], "+1, not settled": [["F", 1.25, 1.02, 1.26], ["F", -1.25, -1.02, -1.27], ["F", -1.04, -1.27, 1.24], ["F", -1.25, 1.26, 1.04], ["F", 1.25, -1.25, -1.05], ["F", 1.04, 1.27, -1.24], ["F", 1.62, -1.66, 1.63], ["F", -1.62, 1.66, -1.64], ["Ca", -0.01, -2.71, -2.73], ["Ca", 0.01, 2.72, 2.72], ["Ca", -2.74, 0.01, 2.71], ["Ca", 2.74, -0.01, -2.72], ["Ca", -2.73, -2.73, 0.01], ["Ca", 2.74, 2.74, -0.01], ["Ca", 2.75, -0.08, 2.76], ["Ca", 2.75, -2.77, 0.06]], "0, not settled": [["F", 1.36, 1.36, 1.36], ["F", 1.36, -1.36, -1.36], ["F", -1.36, -1.36, -1.36], ["F", -1.36, 1.36, 1.36], ["F", -1.36, 1.36, -1.36], ["F", 1.36, -1.36, 1.36], ["F", 1.36, 1.36, -1.36], ["F", -1.36, -1.36, 1.36], ["Ca", 0.0, 2.72, 2.71], ["Ca", 0.0, -2.72, -2.71], ["Ca", -2.72, 2.72, 0.0], ["Ca", 2.72, 0.0, 2.72], ["Ca", -2.72, -2.72, 0.0], ["Ca", 0.0, -2.72, 2.72], ["Ca", 0.0, 2.72, -2.72], ["Ca", 2.72, 2.72, 0.0]], "-1, not settled": [["F", -0.04, 1.45, -1.45], ["F", -0.04, -1.45, -1.45], ["F", -0.04, -1.46, 1.45], ["F", -0.04, 1.46, 1.44], ["Ca", -1.43, 0.0, 2.72], ["Ca", -1.46, 0.0, -2.71], ["Ca", -1.45, 2.74, 0.0], ["Ca", -1.45, -2.74, 0.0], ["F", -2.79, 1.39, 1.4], ["F", -2.79, -1.39, 1.4], ["F", -2.81, -1.4, -1.38], ["F", -2.81, 1.4, -1.38], ["F", 2.78, 1.48, 1.5], ["F", 2.78, -1.48, 1.5], ["F", 2.79, 1.47, -1.5], ["F", 2.79, -1.48, -1.5]], "-3, not settled": [["F", -1.63, 1.28, 0.1], ["F", 1.31, -1.61, 0.09], ["F", -1.97, -1.96, 0.31], ["Ca", -0.08, 2.37, 1.55], ["Ca", 2.39, -0.09, 1.52], ["Ca", -2.82, -0.24, 1.46], ["Ca", -0.25, -2.85, 1.44], ["F", 1.27, 1.25, -2.77], ["F", 2.27, 2.24, 1.3], ["Ca", 2.33, 2.34, -1.07], ["F", -1.77, 1.25, -2.75], ["F", 1.11, 1.06, 3.15], ["F", 1.29, -1.75, -2.75], ["F", 1.14, -1.65, 2.89], ["F", -1.61, 1.13, 2.93], ["F", -1.75, -1.75, -2.7]], "-4, not settled": [["F", -0.78, 2.16, 1.04], ["Ca", -1.94, -2.0, -0.44], ["Ca", -1.88, 0.4, 2.09], ["Ca", 0.62, -2.03, 1.99], ["F", -0.63, 2.05, -2.12], ["F", 2.58, -1.16, 1.15], ["F", -1.13, -1.45, -2.54], ["F", 2.28, -0.91, -2.08], ["F", 2.33, 2.05, 0.93], ["F", -1.83, -2.02, 2.03], ["F", -3.54, -0.69, 0.77], ["F", 2.3, 2.05, -2.05], ["F", -0.55, -3.62, 0.59], ["Ca", -1.89, 0.52, -3.17], ["Ca", -1.87, 3.22, -0.6], ["F", -0.44, -0.76, 3.69]], "-5, not settled": [["Ca", -1.83, -1.88, -0.04], ["F", -0.51, 2.37, -1.64], ["Ca", 0.68, -1.78, 2.28], ["Ca", -1.68, 0.56, -2.43], ["F", -0.61, 2.37, 1.75], ["Ca", -1.76, 0.59, 2.45], ["F", 2.61, -0.81, 1.57], ["F", 2.64, -0.78, -1.55], ["Ca", 0.85, -1.8, -2.54], ["F", -1.52, -1.83, -2.47], ["F", -1.64, -1.76, 2.49], ["F", 2.4, 2.22, 1.54], ["F", 2.42, 2.24, -1.51], ["F", -0.48, -3.49, 1.08], ["F", -3.4, -0.58, -1.3], ["F", -3.43, -0.52, 1.33]]}}}, "notes": {"on all the methods": ["Charges from +5 to −5 were calculated, in a supercell of 60 atoms whose images lie 10.2 Å apart. There, at one mean-value k-point, away from Γ, VASP relaxed 42 defect structures with PBEsol, and then, with r²SCAN, the best at each charge that the defect held. A relaxation stops, often at its first step in the second functional, once it is predicted to gain under 4 meV more in the first or 8 meV in the second (16 after its first step), and that gain is counted. One that runs out of steps may have up to 50 meV left. The size correction (after Kumagai and Oba) uses a static permittivity of 7.2.", "Only the nearest neighbours are listed, so longer bonds may be left out.", "Every value leaves out spin–orbit coupling, which in r²SCAN hardly changes the host's gap. It is strong in the 5d shell of Ir, so any level or spin that involves that shell is less sure.", "The host was relaxed with its symmetry kept. On a coarser k-mesh that both codes took, VASP's gap with the supercell's PAW files differs from our DFT code's in HSE06 by −0.006 eV (−0.1%), and in DD-RSH-CAM by −0.030 eV (−0.2%).", "DD-RSH-CAM's share of exact exchange comes from the electronic permittivity in r²SCAN, and wasn't made self-consistent. Fitted to the screening in the random-phase approximation on r²SCAN's bands, its inverse range is 1.51 Å⁻¹.", "The search can miss a lower structure. In the quickest 59 settled defects of a random sample, twelve further random starting structures at each charge that they held lowered the least energy at some Fermi level by over 0.1 eV in 8, in r²SCAN's first supercell, and by up to 1.3 eV (26% of that gap). This record's search had no such random structures.", "To scale any error here, 0.1 eV is 1.1% of this crystal's gap in HSE06. The tests and other runs of ours that the methods' notes cite mostly used earlier builds of the programs."], "on r²SCAN": ["The band edges are HSE06's, by our DFT code, 9.4 eV apart, with the top placed by VASP. Aligned by the mean electrostatic potential, HSE06's valence-band top lies 1.04 eV below r²SCAN's, and its conduction-band bottom 0.37 eV above r²SCAN's, whose gap is 8.04 eV with the supercell's settings. Unless it is said below, a deep level stays put while those edges move, so its depth changes by that edge's shift.", "The defect's levels aren't settled, since at a charge of +3 a run didn't finish or didn't settle.", "The study goes on without counting those runs of the defect, so none of the numbers below is settled.", "At a charge of +1, it has 6 F at 2.05 Å, where Ca had 8 F at 2.35 Å (of which 2 F are now 2.84 Å away). At a charge of 0, with three unpaired electrons and 88% of the atoms' spin on one Ir, it has 8 F at 2.36 Å, where Ca had 8 F at 2.35 Å. At a charge of +3, it has 8 F at 2.02 Å, where Ca had 8 F at 2.35 Å. At a charge of −1, it has 4 F at 2.05 Å, where Ca had 8 F at 2.35 Å (of which 4 F are now 3.49 Å away), and lies 1.3 Å off the site.", "Where the energy is below zero, the defect would form until it had moved the Fermi level.", "At a charge of +2 the defect can capture an electron from the conduction-band bottom, which frees 6.56 eV. Its luminescence isn't settled, since its levels aren't, so these numbers are only for information. The atoms then move, by 2.7 amu^½ Å in mass-weighted distance, and give 1.63 eV to phonons, so the emission peaks at 4.93 eV. Of that relaxation, 0.70 eV is the correction for the cell's size, mostly for the ions' polarisation beyond it. The motion and its forces are only those within the cell. By the forces that set off that motion, the phonons' mean energy is 50 meV, and so the Huang–Rhys factor is 33. That makes the band 0.67 eV wide at half its height in the cold, and 0.78 eV at 300 K. The two states' parabolas cross 3.7 eV up, which is the classical barrier to capture without light. Any error in HSE06's gap passes into these energies.", "At a charge of +3, +2 and −5 at least one starting structure didn't settle, or moved atoms too far out for this cell, and is left out. Where Ir has a partly filled d or f shell, its levels are less sure, since r²SCAN misplaces such a shell. At a charge of −5 the correction for the cell's size is 5.7 eV. It takes the charge as a point, and hasn't been tested here at so high a charge, so what rests on that state is less sure than usual. The search stops at a charge of −5, though the defect may have room for more electrons. So a level may be missing, and the formation energy too high where the Fermi level is high.", "The chemical potentials rest on energies at 0 K in r²SCAN, by our DFT code, of the elements, the host and any competing phases, each relaxed within its symmetry and searched for lower magnetic states in small cells. Those phases were picked from lists of known and predicted crystals by earlier calculations and learned potentials' estimates, so one may have been missed. Unmeasured cells that seem to be only the host with a little of the guest weren't counted.", "The potentials depend on a compound of which our lists have no measured structure. If it isn't really so stable, the defect would usually cost less."], "on HSE06": ["The defect's levels aren't settled, since at a charge of +3 a run didn't finish or didn't settle. The study goes on without counting those runs of the defect, so none of the numbers below is settled.", "Our DFT code then relaxed the perfect cell and ten of the defect's structures in HSE06, on the same lattice. The perfect cell's atoms hardly moved. The valence-band top is the perfect cell's highest level, moved by HSE06's step from its k-point to the true top, and the gap of 9.4 eV is HSE06's by our DFT code.", "At each structure's end our DFT code searched for a lower electronic state, with the net spin free. The atoms were held in that search, so it can miss a state that is lower only once they have moved. For the states that count it found none more than 0.03 eV lower.", "At a charge of +2, with one unpaired electron and 80% of the atoms' spin on one Ir, it has 8 F at 1.98 to 2.52 Å, where Ca had 8 F at 2.35 Å. At a charge of 0, with three unpaired electrons and 85% of the atoms' spin on one Ir, it has 8 F at 2.36 Å, where Ca had 8 F at 2.35 Å. At a charge of +3, it has 8 F at 2.00 Å, where Ca had 8 F at 2.35 Å. At a charge of −1, it has 4 F at 2.03 Å, where Ca had 8 F at 2.35 Å (of which 4 F are now 3.53 Å away), and lies 1.3 Å off the site.", "The defect's own relaxation in HSE06 gained 0.07 eV at +3, 0.07 eV at +2, 0.06 eV at +1, 0.00 eV at 0, 0.02 eV at −1, 0.03 eV at −2, 0.02 eV at −3, 0.03 eV at −4 and 0.03 eV at −5.", "At a charge of +2 the defect can capture an electron from the conduction-band bottom, which frees 6.55 eV. Its luminescence isn't settled, since its levels aren't, so these numbers are only for information. The atoms then move, by 2.9 amu^½ Å in mass-weighted distance, and give 1.71 eV to phonons, so the emission peaks at 4.85 eV. Of that relaxation, 0.65 eV is the correction for the cell's size, mostly for the ions' polarisation beyond it. The motion and its forces are only those within the cell. By the forces that set off that motion, the phonons' mean energy is 51 meV, and so the Huang–Rhys factor is 33. That makes the band 0.70 eV wide at half its height in the cold, and 0.80 eV at 300 K. The two states' parabolas cross 3.4 eV up, which is the classical barrier to capture without light. Any error in HSE06's gap passes into these energies.", "At a charge of +3, +2 and −5 at least one starting structure didn't settle, or moved atoms too far out for this cell, and is left out. Where Ir has a partly filled d or f shell, its levels are less sure, since its starting structures and spins come from semilocal functionals, and a hybrid too can misplace such a shell. At a charge of −5 the correction for the cell's size is 6.4 eV. It takes the charge as a point, and hasn't been tested here at so high a charge, so what rests on that state is less sure than usual. The search stops at a charge of −5, though the defect may have room for more electrons. So a level may be missing where the Fermi level is high."], "on DD-RSH-CAM": ["The defect's levels aren't settled, since at a charge of +3 a run didn't finish or didn't settle. The study goes on without counting those runs of the defect, so none of the numbers below is settled.", "Our DFT code then relaxed the perfect cell and ten of the defect's structures in DD-RSH-CAM, on the same lattice. The perfect cell's atoms hardly moved. The valence-band top is the perfect cell's highest level, moved by DD-RSH-CAM's step from its k-point to the true top, and the gap of 13.3 eV is DD-RSH-CAM's by our DFT code. DD-RSH-CAM's share of exact exchange falls from 100% at short range to 46% at long range, which is the inverse of the crystal's electronic permittivity, and is half way between at 0.3 Å.", "At each structure's end our DFT code searched for a lower electronic state, with the net spin free. The atoms were held in that search, so it can miss a state that is lower only once they have moved. For the states that count it found none more than 0.03 eV lower.", "That puts (+3/+2) 7.43 eV, (+2/+1) 6.56 eV, (+1/0) 4.67 eV, (0/−1) 3.34 eV, (−1/−3) 1.77 eV, (−3/−4) 0.70 eV and (−4/−5) 0.58 eV below HSE06's conduction-band bottom.", "At a charge of +1, it has 6 F at 2.00 Å, where Ca had 8 F at 2.35 Å (of which 2 F are now 2.92 Å away). At a charge of +2, with one unpaired electron and 87% of the atoms' spin on one Ir, it has 6 F at 1.93 Å, where Ca had 8 F at 2.35 Å (of which 2 F are now 2.63 Å away). At a charge of 0, with three unpaired electrons and 87% of the atoms' spin on one Ir, it has 8 F at 2.36 Å, where Ca had 8 F at 2.35 Å. At a charge of +3, it has 8 F at 1.96 Å, where Ca had 8 F at 2.35 Å. At a charge of −1, it has 4 F at 2.03 Å, where Ca had 8 F at 2.35 Å (of which 4 F are now 3.56 Å away), and lies 1.3 Å off the site.", "The defect's own relaxation in DD-RSH-CAM gained 0.40 eV at +3, 0.35 eV at +2, 0.18 eV at +1, 0.00 eV at 0, 0.08 eV at −1, 0.07 eV at −2, 0.07 eV at −3, 0.09 eV at −4 and 0.10 eV at −5.", "At a charge of +2 the defect can capture an electron from the conduction-band bottom, which frees 8.01 eV. Its luminescence isn't settled, since its levels aren't, so these numbers are only for information. The atoms then move, by 2.5 amu^½ Å in mass-weighted distance, and give 1.70 eV to phonons, so the emission peaks at 6.31 eV. Of that relaxation, 0.68 eV is the correction for the cell's size, mostly for the ions' polarisation beyond it. The motion and its forces are only those within the cell. By the forces that set off that motion, the phonons' mean energy is 61 meV, and so the Huang–Rhys factor is 28. That makes the band 0.76 eV wide at half its height in the cold, and 0.83 eV at 300 K. The two states' parabolas cross 5.8 eV up, which is the classical barrier to capture without light. Any error in DD-RSH-CAM's gap passes into these energies.", "At a charge of +3, +2 and −5 at least one starting structure didn't settle, or moved atoms too far out for this cell, and is left out. Where Ir has a partly filled d or f shell, its levels are less sure, since its starting structures and spins come from semilocal functionals, and a hybrid too can misplace such a shell. At a charge of −5 the correction for the cell's size is 6.5 eV. It takes the charge as a point, and hasn't been tested here at so high a charge, so what rests on that state is less sure than usual. The search stops at a charge of −5, though the defect may have room for more electrons. So a level may be missing where the Fermi level is high."]}, "run_times": ["HSE06 single point, with a search for lower states, in our DFT code, 2 runs (60 atoms): 194 to 210 s each on 8 vCPUs (AMD EPYC, Intel Xeon).", "HSE06 relaxation, with a search for lower states, in our DFT code, 12 runs (60 atoms): 82 to 2,653 s each on 8 vCPUs (AMD EPYC, Intel Xeon).", "HSE06 band edges of the host in our DFT code (3 atoms): 7 s on 16 vCPUs (AMD EPYC).", "DD-RSH-CAM single point, with a search for lower states, in our DFT code, 2 runs (60 atoms): 168 to 270 s each on 8 vCPUs (AMD EPYC).", "DD-RSH-CAM relaxation, with a search for lower states, in our DFT code, 12 runs (60 atoms): 139 to 7,515 s each on 8 vCPUs (AMD EPYC, Intel Xeon).", "DD-RSH-CAM band edges of the host in our DFT code (3 atoms): 8 s on 16 vCPUs (AMD EPYC)."]}